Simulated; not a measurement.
{"formula": "RhPTe", "space_group": "Pca2_1", "property": "Bader charges", "method": {"name": "r²SCAN, with Bader's analysis of the density", "program": "our DFT code", "known_error": "In our tests on over 100 crystals, our DFT code's and VASP's mean charges of an element differed by 0.01 e in the median, and by about 0.3 e at most, in perchlorates, where our DFT code's match a calculation with all the electrons."}, "notes": ["A Bader charge is not an oxidation state: in a salt it's usually smaller, and in an alloy it also counts how the atoms share the space.", "Our own script averages the atoms' charges, and gives any maximum of the density on a bond between two like atoms of a non-metal or metalloid to those atoms.", "The values leave out spin–orbit coupling."], "caution": "The crystal's structure or ground state is in some doubt; see the notes after the results.", "values": {"mean_charges_e": {"Rh": -0.06, "P": -0.09, "Te": 0.15}, "mean_basin_volumes_Å3": {"Rh": 16.4, "P": 16.7, "Te": 22.9}}, "structure": {"cell": {"a": 6.064, "b": 6.105, "c": 6.059}, "sites": [["Rh", "4a", 0.0196, 0.2226, 0], ["P", "4a", 0.1216, 0.1184, 0.3709], ["Te", "4a", 0.1162, 0.6417, 0.1094]], "relaxed_in": "r²SCAN", "starting_structure": "a calculated one from the Alexandria database"}, "ground_state": {"method": "r²SCAN", "program": "our DFT code", "energy_above_hull_meV_per_atom": 23, "magnetic_order": "none"}, "notes_on_the_results": {"notes": ["The remaining notes are on the crystal's structure and ground state.", "The crystal lies 23 meV per atom above another structure of this formula, one from Alexandria in space group Pbca.", "Without spin–orbit coupling, a narrow gap in r²SCAN of a compound of Sb, Te, Hg or Tl can be too wide as well as too narrow."]}, "run_times": {"this_property": ["Our DFT code, r²SCAN single point with Bader charges (12 atoms, 200 k-points): 34 s on 4 vCPUs (Intel Xeon)."]}}